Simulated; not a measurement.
{"formula": "Sc3ZrN4", "space_group": "Cmmm", "property": "electron–phonon coupling and superconductivity", "method": {"name": "Harmonic phonons and their coupling to the electrons by linear response in r²SCAN, without spin–orbit coupling, and then the isotropic Eliashberg equations, with an assumed μ* of 0.13, the conventional value (arXiv:cond-mat/9604124), which we take at the phonons' root mean square energy", "program": "dft", "known_error": "In our tests on 39 superconductors it gave 0.3 to 5.5 times the measured transition temperature, and typically 1.3 times, on 20 its λ was typically 1.5 times the value inferred from experiment, and a few metals that hardly superconduct, or don't, got transitions of up to 12 K."}, "notes": ["The mesh of phonons stands for a supercell 11 Å wide. The electrons' smearing of 0.4 eV, with which the phonons were calculated, can hide a weak charge-density wave. For the sums over the Fermi surface, the phonons and their coupling were interpolated onto a much denser mesh.", "The anisotropic transition temperature is from equations that let the gap vary over the Fermi surface, and follow the density of states away from the Fermi level.", "With an eighth of the points on the mesh for the Fermi surface, λ comes out within 1%. The full mesh's density of states is within 3% of the converged one. The phonons' own mesh wasn't refined. At q = (0, 0, 0.5), q = (0, 1, 0.5) and q = (0.5, 0.5, 0) in the reciprocal axes of the cell that is given, where a distortion would double the primitive cell, the phonons are merely interpolated, so an instability there could be missed.", "A transition temperature of zero means that none was found down to 0.1 K."], "caution": "Some of these results are doubtful; see the notes after them.", "values": {"electron_phonon_coupling_lambda": 0.28, "lambda_by_the_element_that_moves": {"Sc": 0.08, "Zr": 0.03, "N": 0.17}, "three_lowest_branches_share_of_lambda_percent": 11, "most_strongly_coupled_share_of_the_zone_that_gives_half_of_lambda_percent": 37, "superconducting_temperature_K": 0.0, "superconducting_temperature_at_other_mu_star_K": {"0.10": 0.13, "0.16": 0}, "superconducting_temperature_anisotropic_K": 0.22, "sommerfeld_coefficient_with_phonon_enhancement_mJ_per_K2_per_mol_of_formula_units": 3.7, "states_of_both_spins_at_fermi_level_per_eV_per_atom": 0.15, "plasma_energy_eV": 5.1, "root_mean_square_fermi_speed_1e6_m_per_s": 0.87, "coupling_weighted_logarithmic_mean_phonon_energy_meV": 47, "coupling_weighted_root_mean_square_phonon_energy_meV": 52, "lambda_times_mean_square_phonon_energy_meV2": 780, "phonon_energy_below_which_half_of_lambda_lies_meV": 57, "highest_phonon_energy_meV": 78}, "structure": {"cell": {"a": 6.39, "b": 9.029, "c": 3.197}, "sites": [["Sc", "2a", 0, 0, 0], ["Sc", "4f", 0.25, 0.25, 0.5], ["Zr", "2b", 0.5, 0, 0], ["N", "4h", 0.251, 0, 0.5], ["N", "4i", 0, 0.2512, 0]], "relaxed_in": "r²SCAN", "starting_structure": "a calculated one from the Alexandria database"}, "ground_state": {"method": "r²SCAN", "program": "dft", "energy_above_hull_meV_per_atom": 0, "magnetic_order": "none"}, "notes_on_the_results": {"notes": ["A run warned that the anisotropic equations gave gaps of both signs. An assumed μ* can then stand for too little repulsion, so their transition temperature may be too high."]}, "run_times": {"this_property": ["r²SCAN single point, 2 runs (8 atoms): 3 s (96 k-points) and 11 s (960 k-points) on 4 vCPUs (Intel Xeon 6975P-C).", "r²SCAN relaxation (8 atoms, 384 k-points, 4 steps): 7 s on 4 vCPUs (Intel Xeon 6975P-C).", "r²SCAN DFPT electron–phonon coupling with its ground state, Boltzmann resistivity and Eliashberg equations (8 atoms, 324 k-points, 12-point q-mesh, 6,144-point fine k- and q-mesh): 43 min on 60 vCPUs (AMD EPYC).", "Together these used 43 vCPU-hours."]}}